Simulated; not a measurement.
{"title": "A matched pair for the selective deposition of HfO₂: Hf(NMe₂)₄, with AcOH as the inhibitor, on Cu(111) and on SiO₂", "precursor": "Hf(NMe₂)₄ [tetrakis(dimethylamido)hafnium]", "inhibitor": "AcOH [acetic acid]", "co-reactant": "H₂O [water]", "series": ["Selective deposition: each precursor, after AcOH [acetic acid], on two surfaces. The first is bare Cu(111), and the second is amorphous SiO₂ with 4.1 OH per nm²", "Selective deposition: Hf(NMe₂)₄ [tetrakis(dimethylamido)hafnium], after each inhibitor, on two surfaces. The first is bare Cu(111), and the second is amorphous SiO₂ with 4.1 OH per nm²"], "method": "Plane-wave PAW DFT, on periodic slabs. Learned potentials quenched any glass and proposed the poses and paths, and r²SCAN+rVV10 refined the lowest, so it gives the structures, bond lengths and charges. The other functionals' energies are single points on those structures, with hybrids only where the slab has a gap. A lower pose or path may exist, and only a few sorts of first reaction were searched. On a layer those were up to three sorts at what is left of the surface, and one attack on the inhibitor.", "known_errors": "Such calculations failed our test of whether they predict a measured selectivity. A kinetic rule, which we fixed beforehand, turned their energies into a call of growth on one surface, on the other, or with no selectivity. It was right for 22 of 50 published cases (44%), where always saying “no selectivity” is right for 25. Of the 25 selective cases it got 6 and had 3 backwards, and it called 9 of the other 25 selective. Where all the functionals agreed it was right for 19 of 38. On 24 further cases it got 11, as does that same guess. This tests the slabs, the energies and that rule together, and says nothing of any one energy's accuracy. The simpler comparisons of rates that are given here weren't tested themselves, and neither they nor the methods' agreement should be read as a forecast of whether or where a film grows. Each surface is one small, ideal patch, which is taken to stay as it is. A rate is that of the most reactive site that was found, however scarce, so a face with few such sites can seem as reactive as one with many. Steps, grain boundaries, dirt, later reactions, the precursor's decomposition in the gas and the growth of nuclei are left out, so a ratio of first steps' rates isn't a film's selectivity. This method's transition states missed our check against measurements: r²SCAN+rVV10 put 18 of 19, mostly of small molecules on silicon and metals, lower against the gas than experiments do, and was off by 0.38 eV on average (76% of their mean size, or 3.7 decades in a rate at 250 °C), and rev-vdW-DF2 by 0.30 eV (59%). A second check judged r²SCAN+rVV10's mean errors by pass marks that we fixed beforehand. Its measurements are mostly of small molecules, and its desorptions mostly of weakly bound ones, near 200 K. The 55 free-energy barriers to desorption from metals were 22% off, mostly too high, which passes, but is no better than guessing one value for all (rev-vdW-DF2 was 30% off, mostly too low, and misses). Without Au and Ag r²SCAN+rVV10's error is 32%, which would miss. The 31 on bare oxides and graphite were 18% off, which passes (rev-vdW-DF2 was 29% off, and misses). The 20 prefactors of desorption were 1.5 decades off, mostly too high, which only just passes, but is no better than guessing one value for all. The 16 free-energy barriers to a first reaction on metals were 26% off, mostly too low, which misses (rev-vdW-DF2 was 26% off, mostly too low, and misses). The 14 free-energy barriers to a layer's decomposition on metals were 51% off, mostly too high, which misses, and is no better than guessing one value for all (rev-vdW-DF2 was 50% off, and misses). The worst was four times too high, in a perfect layer that left its fragments no free site, and 3 more layers gave no value. The 10 chances that a precursor reacts at a collision were 4.2 decades off, too high in 8, which misses, and is no better than guessing one value for all (rev-vdW-DF2 was 4.0 decades off, too high in 8, and misses). About half of those references are our estimates from the dose that saturates a face, whereas the calculation is for its best site. The 12 chances that H₂ or CH₄ reacts at a collision with a metal were 1.6 decades off, too high in 12, which passes (rev-vdW-DF2 was 1.0 decades off, too high in 10, and passes). The 43 full layers' densities were 27% off, which misses. On metals the outcome was right for 42 of 43 molecules that react on heating, and 18 of 27 that leave whole, which misses. Another 5 of its slowest cases hadn't ended. No rate was checked for a precursor of Mo, Ru or Hf, on a native oxide, or for any precursor on a layer. The SiO₂ slab isn't in its lowest form. The values here count from the slab as it was prepared, unless they say otherwise.", "definitions": "Energies are electronic ones, in eV, with no zero-point term. A binding energy, a top and a reaction energy count from the surface and the molecule apart, and are negative where they lie lower. A reaction's top is its highest saddle, or what stands in for one, and its products may lie higher still. Its barrier is that top above the whole molecule's bound state, as it's given. No barrier was searched between that state and the gas or a path's start, so the desorption barrier is taken as the binding's size. A reaction's values are those of the site where its path was followed, and its product may lie lower at another. A table of the fastest reaction's rates takes each method's own fastest at each temperature. But on a layer each reaction's way in from the gas was followed too, and gives the top where it's the harder step. A layer's loss counts from the intact layer, with any co-reactant apart. It's that of one of the better-held molecules, so a weaker one may go sooner, and the last ones later. A method that has no value for it is given r²SCAN+rVV10's in the fates. Those and the uptakes are a freshly dosed layer's, before any co-reactant. A star marks what is bound to the surface, and ·H a molecule or ligand that has taken up a hydrogen.", "rates": {"about": "Rates are by transition-state theory, from each named method's energies on r²SCAN+rVV10's structures, with a value for each temperature. The spread is the range of the methods' logarithms. rev-vdW-DF2 and optB88-vdW are close kin, so their agreement shows little. Gases are ideal, with their translation, rigid rotation, symmetry number and spin. Calculated vibrations are r²SCAN+rVV10's harmonic ones, of the whole molecule and of the surface's light atoms that it engages. A small imaginary one counts as real, and any under 50 cm⁻¹ is raised to that. Estimated vibrations come from a rule of ours, which turns a gas's rigid motions into soft vibrations and is fitted to calculated ones, so their prefactors are only typical ones. On 919 calculated states, most of them outside that fit, it misses the free energy's thermal part by 12% on average (about 13-fold in a rate at 280 °C), and by far more with bulky ligands, so it's shifted to match a like calculated state where there is one. For a bulky precursor that is bonded or reacting on an insulator's layer, that shift instead comes from fits of ours to how tightly its structure is held, made on about 4,000 calculated states. With each face left out in turn, they miss those states' thermal part by 5% on average (about threefold in a rate at 250 °C). They're less sure in the most crowded states, and at a top that is no saddle. On a conductor's layer the same fits are used, and are less sure, since they were made on insulators. They're corrected there by half of their mean miss on the clean face, for that precursor or else for others. Every site is taken to cover 0.2 nm², to match the calculated one, to ignore its neighbours and to trap each molecule that strikes it while it's empty. Desorption follows from that by detailed balance. “At once” marks a constant over kT/h, about 10¹³ s⁻¹, where this theory fails and no spread is given. A reaction's rate is how fast an unreacted site is converted for good, if that were its only reaction. A product can fall back until its by-product leaves, or until a further step uses it up, which is assumed to take a second. Only the time that a site spends unreacted is counted, so a rate can exceed that step's. A layer's group that leaves as a molecule counts as lost only once it's in the gas. An H atom that splits off an arriving molecule on a metal is assumed not to return. The rate includes the wait for a molecule, so it can't exceed the collisions, and methods that all reach that limit may still differ on the barrier. Tunnelling, other conformers and a weakly bound molecule's free gliding are left out, so the spread isn't the whole error. These are single steps on an ideal face, and not rates of growth.", "celsius": [150, 250, 350], "pressures_Pa": {"precursor": 10, "inhibitor": 100, "co-reactant": 100}}, "surfaces": {"Cu(111)": {"is": "bare Cu(111)", "work_function_eV": {"r²SCAN+rVV10": 4.93}}, "SiO₂": {"is": "amorphous SiO₂ with 4.1 OH per nm²", "note": "This is one patch of 1.5 nm² of one glass, whose sites differ from each other and from other patches'. It has strained small rings, and hollows about 5 Å deep.", "slab's_band_edges_from_the_vacuum_eV": {"r²SCAN+rVV10": {"highest_filled": -8.15, "lowest_empty": -1.93}, "HSE06-D3(BJ)": {"highest_filled": -9.09, "lowest_empty": -1.75}}}}, "precursor_on_the_clean_surfaces": {"Cu(111)": "It isn't given here.", "SiO₂": "It isn't given here."}, "inhibitor_on_the_clean_surfaces": {"Cu(111)": {"cell": "0.88 nm², 64 atoms before the gas, 4×4 k-points and 540 eV", "whole_molecule": {"held_by": "1 bond between its O and the face's Cu", "shortest_distances_Å": {"its O to the face's Cu": 2.08}, "bader_charge_of_the_bound_molecule_e": -0.03, "binding_energy_eV": {"r²SCAN+rVV10": -0.67, "rev-vdW-DF2": -0.47, "optB88-vdW": -0.52, "spread": "0.20 eV (30%)"}, "vibrations": "calculated", "desorption": {"log10_prefactor_per_second_at_250_C": 16.1, "log10_rate_constant_per_second": {"r²SCAN+rVV10": [9.0, 10.4, 11.3], "rev-vdW-DF2": [11.4, 12.3, 12.9], "optB88-vdW": [10.8, 11.8, 12.5], "spread": [2.4, 1.9, 1.6]}}}, "fastest_reaction_by_r²SCAN+rVV10_at_250_C": {"equation": "AcOH → OAc* + H*, by O–H scission", "doubts": ["Some of these results are doubtful; see the notes after them."], "sort": "scission of its O–H bond", "lengths_at_its_top_Å": {"O–H, parting": 1.51}, "bader_charge_of_the_gas's_atoms_at_its_end_e": -0.95, "reaction_energy_eV": {"r²SCAN+rVV10": -1.16, "rev-vdW-DF2": -0.72, "optB88-vdW": -0.79, "spread": "0.44 eV (38%)"}, "vibrations": "calculated", "log10_prefactor_per_second_at_250_C": 13.1, "notes_on_the_results": {"doubts": ["By r²SCAN+rVV10 at 250 °C its H could return within a second, so its rate holds only if that H is carried off."]}}, "other_reactions": [{"equation": "AcOH → C₂H₃O₂* + H*, by C–H scission", "r²SCAN+rVV10": {"reaction_energy_eV": -0.23}}]}, "SiO₂": {"cell": "1.45 nm², 101 atoms before the gas, 1×1 k-points and 540 eV", "whole_molecule": {"held_by": "2 hydrogen bonds between its O and the face's H and 1 hydrogen bond between its H and the face's O", "shortest_distances_Å": {"its O to the face's H": 1.74, "its H to the face's O": 1.82}, "bader_charge_of_the_bound_molecule_e": 0.03, "binding_energy_eV": {"r²SCAN+rVV10": -1.1, "rev-vdW-DF2": -1.05, "optB88-vdW": -1.18, "HSE06-D3(BJ)": -1.12, "ωB97M-V": -1.06, "spread": "0.13 eV (12%)"}, "vibrations": "calculated", "desorption": {"log10_prefactor_per_second_at_250_C": 17.8, "log10_rate_constant_per_second": {"r²SCAN+rVV10": [5.9, 8.2, 9.7], "rev-vdW-DF2": [6.5, 8.7, 10.1], "optB88-vdW": [4.9, 7.4, 9.0], "HSE06-D3(BJ)": [5.7, 8.0, 9.6], "ωB97M-V": [6.4, 8.6, 10.0], "spread": [1.6, 1.3, 1.1]}}}, "fastest_reaction_by_r²SCAN+rVV10_at_250_C": {"equation": "OH* + AcOH → OAc* + H₂O", "sort": "condensation of its O–H with the face's O–H group", "lengths_at_its_top_Å": {"O–H, parting": 1.17, "Si–O, parting": 1.78, "H–O, forming": 1.22, "Si–O, forming": 1.84}, "reaction_energy_with_the_by_product_in_the_gas_eV": {"r²SCAN+rVV10": 0.02, "rev-vdW-DF2": 0.08, "optB88-vdW": -0.01, "HSE06-D3(BJ)": 0.03, "ωB97M-V": -0.02, "spread": "0.10 eV"}, "the_same_with_the_product_settled_to_a_lower_form_which_the_rates_do_not_use_eV": {"r²SCAN+rVV10": -0.14, "rev-vdW-DF2": -0.14, "optB88-vdW": -0.2, "HSE06-D3(BJ)": -0.17, "ωB97M-V": -0.16, "spread": "0.06 eV (43%)"}, "desorption_barrier_of_the_by_product_eV": {"r²SCAN+rVV10": 0.55, "rev-vdW-DF2": 0.53, "optB88-vdW": 0.59, "HSE06-D3(BJ)": 0.54, "ωB97M-V": 0.48, "spread": "0.11 eV (20%)"}, "vibrations": "calculated", "log10_prefactor_per_second_at_250_C": 12.2}, "other_reactions": [{"equation": "AcOH → OAc* + H*, by O–H scission, opening one of the face's Si–O bonds", "doubts": ["Its top is the highest structure on the lowest way through all that DFT's search calculated, and may be no true saddle.", "Some of these results are doubtful; see the notes after them."], "r²SCAN+rVV10": {"reaction_energy_eV": -0.92}, "notes_on_the_results": {"doubts": ["At 250 °C its product mostly falls back.", "Its top has no imaginary vibration among the atoms that were moved, so it's very flat, or needs more of the face to move."]}}]}}, "inhibitor_layers": {"Cu(111)": {"form": "a layer of C₂H₃O₂ from AcOH, held by O–Cu bonds (AcOH → C₂H₃O₂* + ½ H₂)", "molecules_in_the_cell": 10, "molecules_per_nm2": 6.7, "height_Å": 4.5, "bonds_to_the_face": {"O–Cu": {"for_each_molecule": 2.2, "mean_Å": 2.01}}, "widest_opening_from_above_Å": 0.6, "widest_opening_with_one_missing_Å": 2.1, "energy_of_adding_the_first_eV": {"r²SCAN+rVV10": -0.81, "rev-vdW-DF2": -0.52, "optB88-vdW": -0.62, "spread": "0.29 eV (36%)"}, "loss_by_heat": {"equation": "C₂H₃O₂* → C₂H₃O* + O*", "doubts": ["An acid's layer on a metal may also decompose by C–H scission, which wasn't searched, and so may go far sooner than this.", "Some of these results are doubtful; see the notes after them."], "reaction_energy_eV": {"r²SCAN+rVV10": 2.23, "rev-vdW-DF2": 2.28, "optB88-vdW": 2.32, "spread": "0.09 eV (4%)"}, "vibrations": "calculated and estimated", "log10_rate_of_crossing_its_top_per_molecule_per_second": {"r²SCAN+rVV10": [-14.0, -8.8, -5.3], "rev-vdW-DF2": [-14.0, -8.8, -5.3], "optB88-vdW": [-14.5, -9.2, -5.6], "spread": [0.5, 0.4, 0.3]}, "notes_on_the_results": {"doubts": ["By r²SCAN+rVV10 at 250 °C its product mostly falls back, so its rate of crossing is an upper limit on its decomposing by this path.", "In C₂H₃O₂* → C₂H₃O* + O* nothing was followed to the gas. Its products lie where the path ended, which may be far above their lowest places. So the molecule may decompose nearly as fast as it crosses that top.", "At the top of C₂H₃O₂* → CH₃* + CO₂ one of the face's Cu atoms is pulled 3.0 Å out of it. The top's energy includes that, so it isn't the reaction's on a flat face."]}}, "loss_by_H₂O": {"equation": "C₂H₃O₂* + H₂O → AcOH + OH*", "doubts": ["Some of these results are doubtful; see the notes after them."], "reaction_energy_with_the_by_product_in_the_gas_eV": {"r²SCAN+rVV10": 0.68, "rev-vdW-DF2": 0.58, "optB88-vdW": 0.72, "spread": "0.14 eV (21%)"}, "vibrations": "calculated", "log10_rate_per_molecule_per_second": {"r²SCAN+rVV10": [-0.4, 0.9, 1.3], "rev-vdW-DF2": [-1.0, -0.6, -0.3], "optB88-vdW": [-1.1, -0.4, -0.1], "spread": [0.7, 1.5, 1.6]}, "notes_on_the_results": {"doubts": ["This is of H₂O's binding. The face has rearranged under the bound molecule, in that 2 of its Cu–O bonds parted. The binding includes that, and no barrier to it was searched for."]}}}, "SiO₂": {"form": "a layer of C₂H₃O₂ from AcOH, held by O–Si bonds, in place of some of the face's OH (AcOH + OH* → C₂H₃O₂* + H₂O)", "molecules_in_the_cell": 5, "molecules_per_nm2": 3.4, "height_Å": 2.2, "bonds_to_the_face": {"O–Si": {"for_each_molecule": 1.0, "mean_Å": 1.65}}, "hydrogen_bonds": {"the face's O–H to its O": {"for_each_molecule": 0.2, "mean_Å": 1.73}}, "share_of_the_face_hidden_from_above": 0.6, "widest_opening_from_above_Å": 4.5, "widest_opening_with_one_missing_Å": 7.0, "face's_protons_left_in_the_cell": {"O–H": 1}, "energy_of_adding_the_first_eV": {"r²SCAN+rVV10": -0.14, "rev-vdW-DF2": -0.14, "optB88-vdW": -0.2, "HSE06-D3(BJ)": -0.17, "ωB97M-V": -0.16, "spread": "0.06 eV (43%)"}, "loss_by_heat": {"equation": "C₂H₃O₂* + H* → AcOH", "doubts": ["Some of these results are doubtful; see the notes after them."], "reaction_energy_with_the_by_product_in_the_gas_eV": {"r²SCAN+rVV10": 1.58, "rev-vdW-DF2": 1.35, "optB88-vdW": 1.54, "HSE06-D3(BJ)": 1.57, "ωB97M-V": 1.6, "spread": "0.25 eV (16%)"}, "vibrations": "calculated", "log10_rate_per_molecule_per_second": {"r²SCAN+rVV10": [0.2, 3.3, 5.2], "rev-vdW-DF2": [4.8, 6.3], "optB88-vdW": [0.8, 3.9, 5.8], "HSE06-D3(BJ)": [0.0, 2.8, 4.6], "ωB97M-V": [0.0, 3.3, 5.2]}, "notes_on_the_results": {"doubts": ["The step C₂H₃O₂* + H* → AcOH uses up a cell's 1 remaining acidic H, so by itself it can take at most 1 of its 5 molecules, and only thins the layer.", "The layer is crowded, in that its weakest molecule gains 0.3 eV less than a lone one in r²SCAN+rVV10. Any one molecule's loss can relieve that, so a fast loss may only thin the layer."]}}, "loss_by_H₂O": {"equation": "C₂H₃O₂* + H₂O → AcOH + OH*", "doubts": ["Some of these results are doubtful; see the notes after them."], "reaction_energy_with_the_by_product_in_the_gas_eV": {"r²SCAN+rVV10": 0.1, "rev-vdW-DF2": 0.1, "optB88-vdW": 0.23, "HSE06-D3(BJ)": 0.15, "ωB97M-V": 0.18, "spread": "0.13 eV (130%)"}, "vibrations": "calculated", "log10_rate_per_molecule_per_second": {"r²SCAN+rVV10": [2.2, 2.0, 1.9], "rev-vdW-DF2": [1.5, 1.4, 1.3], "optB88-vdW": [1.3, 1.3, 1.2], "HSE06-D3(BJ)": [0.7, 0.7, 0.8], "ωB97M-V": [-0.1, 0.1, 0.3], "spread": [2.3, 1.9, 1.6]}, "notes_on_the_results": {"doubts": ["One of its bonds parts where no saddle was located, so its saddle is that of another stage.", "The layer is crowded, in that its weakest molecule gains 0.3 eV less than a lone one in r²SCAN+rVV10. Any one molecule's loss can relieve that, so a fast loss may only thin the layer."]}}}}, "precursor_on_a_full_layer": {"Cu(111)": {"cell": "1.48 nm², with 178 atoms in the slab and its layer, 2×2 k-points and a cutoff of 540 eV", "not_searched": ["The products of scission of its Hf–NMe₂ bond didn't keep their bonds as DFT relaxed them."], "whole_molecule": {"held_by": "no bond or hydrogen bond, going by distances", "shortest_distances_Å": {"its H to an inhibitor's H": 2.24}, "height_of_its_Hf_above_the_undisturbed_layer's_highest_heavy_atom_Å": 3.9, "bader_charge_of_the_bound_molecule_e": 0.01, "binding_energy_eV": {"r²SCAN+rVV10": -0.58, "rev-vdW-DF2": -0.46, "optB88-vdW": -0.75, "spread": "0.29 eV (50%)"}, "vibrations": "estimated", "desorption": {"log10_rate_constant_per_second": {"r²SCAN+rVV10": ["at once", "at once", "at once"], "rev-vdW-DF2": ["at once", "at once", "at once"], "optB88-vdW": [11.4, 12.9, "at once"]}}}, "fastest_reaction_by_r²SCAN+rVV10_at_250_C": {"equation": "Hf(NMe₂)₄ → C₈H₂₃HfN₄* + H*, by C–H scission", "doubts": ["Some of these results are doubtful; see the notes after them."], "sort": "scission of one of its C–H bonds", "lengths_at_its_top_Å": {"C–H, parting": 1.49}, "reaction_energy_eV": {"r²SCAN+rVV10": -0.37, "optB88-vdW": -0.5}, "vibrations": "estimated", "log10_prefactor_per_second_at_250_C": 9.6, "notes_on_the_results": {"doubts": ["By r²SCAN+rVV10 at 250 °C its H could return within a second, so its rate holds only if that H is carried off.", "The search moved inhibitors by up to 2.3 Å across the face, and the energies include that. No barrier to those moves was calculated, so the layer may block more than this shows."]}}}, "SiO₂": {"note": "These take the layer as given, though r²SCAN+rVV10 doesn't show it to stay at 150 or 250 or 350 °C.", "cell": "1.45 nm², with 126 atoms in the slab and its layer, 1×1 k-points and a cutoff of 540 eV", "whole_molecule": {"held_by": "bonding of its Hf to an inhibitor's O", "shortest_distances_Å": {"its Hf to an inhibitor's O": 2.35}, "height_of_its_Hf_above_the_undisturbed_layer's_highest_heavy_atom_Å": 0.1, "bader_charge_of_the_bound_molecule_e": 0.06, "binding_energy_eV": {"r²SCAN+rVV10": -1.08, "rev-vdW-DF2": -0.83, "optB88-vdW": -1.27, "ωB97M-V": -1.18}, "vibrations": "estimated", "desorption": {"log10_prefactor_per_second_at_250_C": 21.5, "log10_rate_constant_per_second": {"r²SCAN+rVV10": [9.8, 12.0, "at once"], "rev-vdW-DF2": [12.8, "at once", "at once"], "optB88-vdW": [7.6, 10.2, 12.0], "HSE06-D3(BJ)": [11.1, "at once", "at once"], "ωB97M-V": [8.6, 11.1, 12.8], "spread": [5.2, null, null]}}}}}, "precursor_on_a_layer_with_one_molecule_missing": {"Cu(111)": {"cell": "1.48 nm², with 171 atoms in the slab and its layer, 2×2 k-points and a cutoff of 540 eV", "whole_molecule": {"held_by": "no bond or hydrogen bond, going by distances", "shortest_distances_Å": {"its H to an inhibitor's O": 2.33}, "height_of_its_Hf_above_the_undisturbed_layer's_highest_heavy_atom_Å": 2.4, "bader_charge_of_the_bound_molecule_e": 0.02, "binding_energy_eV": {"r²SCAN+rVV10": -0.89, "rev-vdW-DF2": -0.59, "optB88-vdW": -0.98, "spread": "0.39 eV (44%)"}, "vibrations": "estimated", "desorption": {"log10_prefactor_per_second_at_250_C": 19.1, "log10_rate_constant_per_second": {"r²SCAN+rVV10": [9.8, 11.6, 12.8], "rev-vdW-DF2": ["at once", "at once", "at once"], "optB88-vdW": [8.8, 10.8, 12.1]}}}, "fastest_reaction_by_r²SCAN+rVV10_at_250_C": {"equation": "Hf(NMe₂)₄ → C₈H₂₃HfN₄* + H*, by C–H scission", "doubts": ["Some of these results are doubtful; see the notes after them."], "sort": "scission of one of its C–H bonds", "lengths_at_its_top_Å": {"C–H, parting": 1.86}, "vibrations": "estimated", "log10_prefactor_per_second_at_250_C": 10.9, "notes_on_the_results": {"doubts": ["By r²SCAN+rVV10 at 250 °C its H could return within a second, so its rate holds only if that H is carried off.", "Its product has a HfC₈H₂₃N₄ with no bond to the face or the layer. Whether that would stay wasn't calculated."]}}, "other_reactions": [{"equation": "Hf(NMe₂)₄ → Hf(NMe₂)₃* + NMe₂*", "doubts": ["Some of these results are doubtful; see the notes after them."], "notes_on_the_results": {"doubts": ["At 250 °C its product mostly falls back.", "The search moved inhibitors by up to 3.5 Å across the face, and the energies include that. No barrier to those moves was calculated, so the layer may block more than this shows."]}}]}, "SiO₂": {"note": "These take the layer as given, though r²SCAN+rVV10 doesn't show it to stay at 150 or 250 or 350 °C.", "cell": "1.45 nm², with 121 atoms in the slab and its layer, 1×1 k-points and a cutoff of 540 eV", "whole_molecule": {"held_by": "bonding of its Hf to an inhibitor's O", "shortest_distances_Å": {"its Hf to an inhibitor's O": 2.36}, "height_of_its_Hf_above_the_undisturbed_layer's_highest_heavy_atom_Å": 0.2, "bader_charge_of_the_bound_molecule_e": 0.07, "binding_energy_eV": {"r²SCAN+rVV10": -1.01, "rev-vdW-DF2": -0.78, "optB88-vdW": -1.18, "HSE06-D3(BJ)": -0.89, "ωB97M-V": -1.08, "spread": "0.40 eV (40%)"}, "vibrations": "estimated", "desorption": {"log10_prefactor_per_second_at_250_C": 21.4, "log10_rate_constant_per_second": {"r²SCAN+rVV10": [10.5, 12.6, "at once"], "rev-vdW-DF2": ["at once", "at once", "at once"], "optB88-vdW": [8.5, 11.0, 12.7], "HSE06-D3(BJ)": [11.9, "at once", "at once"], "ωB97M-V": [9.7, 12.0, "at once"]}}}, "other_reactions": [{"equation": "[C₂H₃O₂]* + Hf(NMe₂)₄ → NMe₂* + [C₂H₃O₂]Hf(NMe₂)₃, where the inhibitor's group is in square brackets", "doubts": ["Some of these results are doubtful; see the notes after them."], "r²SCAN+rVV10": {"reaction_energy_with_the_by_product_in_the_gas_eV": -0.86}, "notes_on_the_results": {"doubts": ["Its saddle wasn't followed down to the reactants and the products.", "Its saddle is so flat that the precursor's and the reacting atoms' vibrations show no unstable mode, so it may be only a shoulder.", "The surface without what leaves was built afresh from the undisturbed layer, which gave a lower form than the search's own. No path to that form was searched."]}}]}}, "comparison": {"about": "These are calculated steps on ideal slabs, and no forecast of whether or where a film grows, even where the methods agree. A rule that we built on such steps called 22 of 50 published cases of selective deposition rightly (44%), where always saying “no selectivity” gets 25. What follows comes from the same states as the rates above. The precursor's uptake is how often an empty site gains it for at least a second. Where the bound molecule stays that long, every collision is assumed to count, less any that a calculated saddle before that state turns back. Otherwise it's the collisions times the chance of its likeliest reaction that leaves its central atom there. It has a range where a product can fall back or carry that atom off, or where the whole molecule, if it ignored its neighbours, would fill most sites but leaves within a second, as the further step that uses that state up takes a second or no time. Where r²SCAN+rVV10 has a by-product leave within that second, its calculated exit is the further step, and gives no range. By our own criterion the inhibitor stays where a lone molecule takes the layer's form within 100 s at 100 Pa, and then can't return to the gas within a second. A form that loses an H to a metal, or an acidic one to a bare metallic nitride's N or a metal's adsorbed O (whose hop to the metal is assumed), stays instead unless it's over 0.2 eV uphill in free energy, with that H adsorbed or gone as H₂ at 0.1 Pa, and always where we lack the H's energy. The layer is then taken to be complete, unless heat removes one of its molecules, or takes one over the top of a scission on a metal (other than a β hydrogen's), within a second, which may only thin it, and the precursor then has no rate. Nor has it where a form that wouldn't last crosses such a top, or loses one of two fragments other than H, sooner than it returns to the gas. Otherwise, where no form stays the surface is taken to be clean, though a few molecules may still break there, and where only another form does, whose layer wasn't calculated, the precursor has no rate. A layer is full by our own cut-off on what a further molecule gains, and a missing molecule's site is as it was before the inhibitor came. Further bonds, cross-links and reactions of a molecule's leftover ligands are left out, and only a few sorts of loss were searched. A form that has given off a by-product is assumed not to return, though on a hydroxylated oxide it might, by taking a neighbouring OH's proton.", "the_inhibitor's_fate": {"Cu(111)": {"note": "These leave out a possible way of decomposing, which wasn't searched.", "r²SCAN+rVV10": ["stays", "stays", "stays"], "rev-vdW-DF2": ["stays", "stays", "stays but may not fill its layer"], "optB88-vdW": ["stays", "stays", "stays"]}, "SiO₂": {"r²SCAN+rVV10": ["is thinned by heat", "is thinned by heat", "is thinned by heat"], "rev-vdW-DF2": ["is thinned by heat", "is thinned by heat", "is thinned by heat"], "optB88-vdW": ["is thinned by heat", "is thinned by heat", "is thinned by heat"], "HSE06-D3(BJ)": ["stays", "is thinned by heat", "is thinned by heat"], "ωB97M-V": ["is thinned by heat", "is thinned by heat", "is thinned by heat"]}}, "at_250_C": {"the inhibitor": "By r²SCAN+rVV10, on Cu(111) the inhibitor stays, and on SiO₂ it is thinned by heat. On Cu(111) the layer's form lasts only if the H that it loses is carried off. On Cu(111) H₂O removes a better-held molecule of the layer in about 10^-1 s (C₂H₃O₂* + H₂O → AcOH + OH*, +0.7 eV). What that leaves can differ from the calculated gap. On Cu(111) the layer may decompose far sooner than calculated, by a scission that wasn't searched. On SiO₂ heat removes a better-held molecule of the layer in about 10^-3 s (C₂H₃O₂* + H* → AcOH, +1.6 eV), but that uses up the acidic H, and so only thins it. What that leaves can differ from the calculated gap. On SiO₂ H₂O removes a better-held molecule of the layer in very roughly 10^-2 s (C₂H₃O₂* + H₂O → AcOH + OH*, +0.1 eV). What that leaves can differ from the calculated gap."}}}